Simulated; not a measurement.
{"formula": "KCe(NH2)4", "space_group": "C2/c", "property": "magnetic ground state among collinear orders", "method": {"name": "r²SCAN", "program": "dft", "known_error": "On compounds of Ce, Yb and the actinides in our tests, it told rightly whether a magnet has a net moment or is an antiferromagnet in 29 of 41, and gave moments to 30 of 43 that have no magnetic order. Its competing phases and elements may have used any of our builds. Put on one zero, their energies agreed within 0.13 meV per atom in nine of ten, but about one magnetic run in fifty ended in another state."}, "notes": ["The moments are spins alone, and a site's is that within a sphere whose radius is about 0.4 of its atom's shortest bond.", "r²SCAN leaves the 4f electron of trivalent Ce at the Fermi level, which can make an insulator a metal. A partly filled 4f shell has several states in r²SCAN, and a calculation can end in one that is up to 0.1 eV per atom above the lowest.", "Beside the open 4f shell of trivalent Ce, Eu or Yb, the gap in r²SCAN usually opens at the 4f levels, and was 4 to 8 times too narrow in our tests on five oxides.", "The moment on Ce is the spin alone, without the orbital moment, which opposes the spin and is usually larger."], "caution": "Some of these results are doubtful; see the notes after them.", "structure": {"cell": {"a": 7.404, "b": 16.956, "c": 6.21, "beta": 121.46}, "sites": [["K", "4e", 0, 0.194, 0.25], ["Ce", "4e", 0, 0.4305, 0.25], ["N", "8f", 0.2207, 0.4515, 0.7197], ["N", "8f", 0.222, 0.3294, 0.2134], ["H", "8f", 0.1281, 0.158, 0.7436], ["H", "8f", 0.1317, 0.0241, 0.1954], ["H", "8f", 0.1569, 0.3029, 0.0409], ["H", "8f", 0.2228, 0.4162, 0.8544]], "relaxed_in": "r²SCAN", "starting_structure": "a guess, made by putting other elements into another crystal's structure, and relaxing or resizing it with learned potentials"}, "values": {"magnetic_order": "ferromagnetic", "kind_of_order_is_decided_in_this_method": false, "net_moment_μB_per_formula_unit": 1.0, "magnetisation_T": 0.07, "site_moments_μB": {"Ce": 0.96}, "list_of_orders": [{"order": "spins opposed in none of the Ce–Ce pairs at 3.90 Å, none at 6.74 Å and all at 6.99 Å", "energy_meV_per_magnetic_atom": -0.1}, {"order": "parallel spins", "energy_meV_per_magnetic_atom": 0}, {"order": "spins opposed in none of the Ce–Ce pairs at 3.90 Å, all at 6.74 Å and half at 6.99 Å", "energy_meV_per_magnetic_atom": 0.1}, {"order": "spins opposed in all of the Ce–Ce pairs at 3.90 Å, none at 6.74 Å and none at 6.99 Å", "energy_meV_per_magnetic_atom": 0.1}]}, "ground_state": {"method": "r²SCAN", "program": "dft", "energy_above_hull_meV_per_atom": 0}, "notes_on_the_results": {"notes": ["By their coarse meshes of k-points, the list's energies can be several meV off.", "The lowest orders that were compared lie within 1 meV per magnetic atom of each other, so in this method the crystal would order only below about 10 K, if at all, unless other pairs of spins couple more strongly.", "The magnetic order is undecided, since the lowest states are too close to rank with confidence. One of them has opposed spins and no net moment, and the values are for another.", "This is the lowest state found from ten collinear starts. The list's distances and energies, per Ce, are from rougher runs with fewer k-points, on the structure relaxed from parallel spins. The differences below zero are too small for those runs to tell, and the lowest had no final run. The list leaves out further states, from +0.1 up."]}}